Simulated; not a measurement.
{"formula": "LaY3S6", "space_group": "P2_1/m", "property": "infrared spectrum", "method": {"name": "r²SCAN, from the harmonic vibrations at Γ and the Born charges", "program": "dft", "known_error": "In our tests of r²SCAN on 200 measured infrared and Raman lines of 41 crystals, half of the frequencies were within 1.6% and nine in ten within 7%, soft ones worst, but no intensity was compared with a measurement."}, "notes": ["By symmetry, the optical modes are 20Ag + 10Bg, seen in Raman spectra alone; and 9Au + 18Bu, seen in infrared spectra alone.", "Only a few kinds of bond are examined in naming a mode's motion, so it may also stretch others.", "The lines are at their harmonic, transverse frequencies. Stability away from Γ wasn't calculated. Intensities are areas, averaged over directions and for a mole of the formula as it's written. A relative one has the largest as 100, and is null where symmetry forbids the line. Brackets give the direction of the field that is absorbed. Only the main shares of the kinetic energy are given.", "The remaining notes are on the crystal's structure and ground state.", "The gap in r²SCAN is typically 20 to 30% too narrow, by our tests."], "caution": "Some of these results are doubtful; see the notes after them.", "structure": {"cell": {"a": 11.122, "b": 4.021, "c": 11.392, "beta": 108.75}, "sites": [["La", "2e", 0.0506, 0.25, 0.1949], ["Y", "2e", 0.1614, 0.25, 0.5876], ["Y", "2e", 0.4439, 0.25, 0.333], ["Y", "2e", 0.6794, 0.25, 0.0016], ["S", "2e", 0.1196, 0.25, 0.9628], ["S", "2e", 0.3938, 0.25, 0.5571], ["S", "2e", 0.4776, 0.25, 0.1109], ["S", "2e", 0.7315, 0.25, 0.7709], ["S", "2e", 0.8031, 0.25, 0.2514], ["S", "2e", 0.9179, 0.25, 0.5925]], "relaxed_in": "r²SCAN", "starting_structure": "a calculated one from the Materials Project"}, "values": {"infrared_active_lines": 27, "strongest_line_cm-1": 212, "its_intensity_km_per_mol": 720, "total_intensity_km_per_mol": 5594, "highest_polar_longitudinal_frequency_cm-1": 359, "lines": [{"frequency_cm-1": 53, "symmetry": "Au (∥ b)", "relative_intensity": 0, "raman_active": false, "kinetic_energy": "Y 65%, S 30%"}, {"frequency_cm-1": 72, "symmetry": "Ag", "relative_intensity": null, "raman_active": true, "kinetic_energy": "Y 47%, La 38%, S 15%"}, {"frequency_cm-1": 75, "symmetry": "Au (∥ b)", "relative_intensity": 0, "raman_active": false, "kinetic_energy": "Y 76%, S 23%"}, {"frequency_cm-1": 75, "symmetry": "Bg", "relative_intensity": null, "raman_active": true, "kinetic_energy": "La 78%"}, {"frequency_cm-1": 76, "symmetry": "Bu (⊥ b)", "relative_intensity": 0, "raman_active": false, "kinetic_energy": "Y 46%, La 31%, S 23%"}, {"frequency_cm-1": 79, "symmetry": "Bg", "relative_intensity": null, "raman_active": true, "kinetic_energy": "Y 72%, S 19%"}, {"frequency_cm-1": 82, "symmetry": "Au (∥ b)", "relative_intensity": 0, "raman_active": false, "kinetic_energy": "La 61%, Y 30%"}, {"frequency_cm-1": 84, "symmetry": "Bu (⊥ b)", "relative_intensity": 0, "raman_active": false, "kinetic_energy": "Y 63%, La 20%, S 17%"}, {"frequency_cm-1": 88, "symmetry": "Bg", "relative_intensity": null, "raman_active": true, "kinetic_energy": "Y 75%, S 18%"}, {"frequency_cm-1": 89, "symmetry": "Ag", "relative_intensity": null, "raman_active": true, "kinetic_energy": "Y 68%, S 19%"}, {"frequency_cm-1": 96, "symmetry": "Bg", "relative_intensity": null, "raman_active": true, "kinetic_energy": "Y 83%"}, {"frequency_cm-1": 99, "symmetry": "Ag", "relative_intensity": null, "raman_active": true, "kinetic_energy": "Y 53%, La 30%, S 17%"}, {"frequency_cm-1": 115, "symmetry": "Ag", "relative_intensity": null, "raman_active": true, "kinetic_energy": "Y 43%, La 34%, S 22%"}, {"frequency_cm-1": 116, "symmetry": "Bu (⊥ b)", "relative_intensity": 0, "raman_active": false, "kinetic_energy": "Y 54%, S 27%, La 19%"}, {"frequency_cm-1": 136, "symmetry": "Ag", "relative_intensity": null, "raman_active": true, "kinetic_energy": "La 46%, Y 41%"}, {"frequency_cm-1": 139, "symmetry": "Bu (⊥ b)", "relative_intensity": 1, "raman_active": false, "kinetic_energy": "La 39%, Y 38%, S 24%"}, {"frequency_cm-1": 148, "symmetry": "Bu (⊥ b)", "relative_intensity": 13, "raman_active": false, "kinetic_energy": "Y 56%, S 28%, La 16%"}, {"frequency_cm-1": 149, "symmetry": "Ag", "relative_intensity": null, "raman_active": true, "kinetic_energy": "Y 71%, S 18%"}, {"frequency_cm-1": 154, "symmetry": "Ag", "relative_intensity": null, "raman_active": true, "kinetic_energy": "Y 63%, S 27%"}, {"frequency_cm-1": 160, "symmetry": "Bu (⊥ b)", "relative_intensity": 26, "raman_active": false, "kinetic_energy": "Y 61%, S 31%"}, {"frequency_cm-1": 161, "symmetry": "Ag", "relative_intensity": null, "raman_active": true, "kinetic_energy": "S 80%, Y 18%"}, {"frequency_cm-1": 178, "symmetry": "Bu (⊥ b)", "relative_intensity": 48, "raman_active": false, "kinetic_energy": "S 73%, Y 20%"}, {"frequency_cm-1": 185, "symmetry": "Au (∥ b)", "relative_intensity": 85, "raman_active": false, "kinetic_energy": "S 88%", "motion": "stretches Y–S"}, {"frequency_cm-1": 186, "symmetry": "Bu (⊥ b)", "relative_intensity": 68, "raman_active": false, "kinetic_energy": "S 74%, Y 23%", "motion": "stretches Y–S"}, {"frequency_cm-1": 189, "symmetry": "Ag", "relative_intensity": null, "raman_active": true, "kinetic_energy": "S 57%, Y 37%"}, {"frequency_cm-1": 192, "symmetry": "Au (∥ b)", "relative_intensity": 93, "raman_active": false, "kinetic_energy": "S 79%, Y 19%", "motion": "stretches Y–S"}, {"frequency_cm-1": 199, "symmetry": "Bg", "relative_intensity": null, "raman_active": true, "kinetic_energy": "S 92%", "motion": "stretches Y–S"}, {"frequency_cm-1": 200, "symmetry": "Bu (⊥ b)", "relative_intensity": 45, "raman_active": false, "kinetic_energy": "S 86%"}, {"frequency_cm-1": 202, "symmetry": "Ag", "relative_intensity": null, "raman_active": true, "kinetic_energy": "S 73%, Y 24%"}, {"frequency_cm-1": 209, "symmetry": "Au (∥ b)", "relative_intensity": 59, "raman_active": false, "kinetic_energy": "S 78%, Y 22%", "motion": "stretches Y–S"}, {"frequency_cm-1": 209, "symmetry": "Bg", "relative_intensity": null, "raman_active": true, "kinetic_energy": "S 97%", "motion": "stretches Y–S"}, {"frequency_cm-1": 212, "symmetry": "Bu (⊥ b)", "relative_intensity": 100, "raman_active": false, "kinetic_energy": "S 78%, Y 21%", "motion": "stretches Y–S"}, {"frequency_cm-1": 214, "symmetry": "Bg", "relative_intensity": null, "raman_active": true, "kinetic_energy": "S 91%", "motion": "stretches Y–S"}, {"frequency_cm-1": 217, "symmetry": "Au (∥ b)", "relative_intensity": 0, "raman_active": false, "kinetic_energy": "S 93%", "motion": "stretches Y–S"}, {"frequency_cm-1": 220, "symmetry": "Ag", "relative_intensity": null, "raman_active": true, "kinetic_energy": "S 81%, Y 18%"}, {"frequency_cm-1": 220, "symmetry": "Ag", "relative_intensity": null, "raman_active": true, "kinetic_energy": "S 80%, Y 20%", "motion": "stretches Y–S"}, {"frequency_cm-1": 223, "symmetry": "Bg", "relative_intensity": null, "raman_active": true, "kinetic_energy": "S 90%", "motion": "stretches Y–S"}, {"frequency_cm-1": 229, "symmetry": "Au (∥ b)", "relative_intensity": 11, "raman_active": false, "kinetic_energy": "S 80%, Y 20%", "motion": "stretches Y–S"}, {"frequency_cm-1": 231, "symmetry": "Ag", "relative_intensity": null, "raman_active": true, "kinetic_energy": "S 86%"}, {"frequency_cm-1": 232, "symmetry": "Bu (⊥ b)", "relative_intensity": 36, "raman_active": false, "kinetic_energy": "S 81%, Y 18%", "motion": "stretches Y–S"}, {"frequency_cm-1": 236, "symmetry": "Bu (⊥ b)", "relative_intensity": 88, "raman_active": false, "kinetic_energy": "S 72%, Y 27%", "motion": "stretches Y–S"}, {"frequency_cm-1": 241, "symmetry": "Ag", "relative_intensity": null, "raman_active": true, "kinetic_energy": "S 82%, Y 18%"}, {"frequency_cm-1": 247, "symmetry": "Bg", "relative_intensity": null, "raman_active": true, "kinetic_energy": "S 84%, Y 16%", "motion": "stretches Y–S"}, {"frequency_cm-1": 247, "symmetry": "Au (∥ b)", "relative_intensity": 27, "raman_active": false, "kinetic_energy": "S 87%", "motion": "stretches Y–S"}, {"frequency_cm-1": 250, "symmetry": "Bg", "relative_intensity": null, "raman_active": true, "kinetic_energy": "S 87%", "motion": "stretches Y–S"}, {"frequency_cm-1": 250, "symmetry": "Ag", "relative_intensity": null, "raman_active": true, "kinetic_energy": "S 94%", "motion": "stretches Y–S"}, {"frequency_cm-1": 253, "symmetry": "Bu (⊥ b)", "relative_intensity": 26, "raman_active": false, "kinetic_energy": "S 83%, Y 17%", "motion": "stretches Y–S"}, {"frequency_cm-1": 267, "symmetry": "Ag", "relative_intensity": null, "raman_active": true, "kinetic_energy": "S 80%, Y 18%", "motion": "stretches Y–S"}, {"frequency_cm-1": 273, "symmetry": "Bu (⊥ b)", "relative_intensity": 0, "raman_active": false, "kinetic_energy": "S 95%", "motion": "stretches Y–S"}, {"frequency_cm-1": 291, "symmetry": "Bu (⊥ b)", "relative_intensity": 3, "raman_active": false, "kinetic_energy": "S 90%", "motion": "stretches Y–S"}, {"frequency_cm-1": 292, "symmetry": "Ag", "relative_intensity": null, "raman_active": true, "kinetic_energy": "S 87%", "motion": "stretches Y–S"}, {"frequency_cm-1": 300, "symmetry": "Bu (⊥ b)", "relative_intensity": 0, "raman_active": false, "kinetic_energy": "S 77%, Y 21%", "motion": "stretches Y–S"}, {"frequency_cm-1": 302, "symmetry": "Ag", "relative_intensity": null, "raman_active": true, "kinetic_energy": "S 90%", "motion": "stretches Y–S"}, {"frequency_cm-1": 308, "symmetry": "Bu (⊥ b)", "relative_intensity": 22, "raman_active": false, "kinetic_energy": "S 84%", "motion": "stretches Y–S"}, {"frequency_cm-1": 329, "symmetry": "Bu (⊥ b)", "relative_intensity": 24, "raman_active": false, "kinetic_energy": "S 92%", "motion": "stretches Y–S"}, {"frequency_cm-1": 335, "symmetry": "Ag", "relative_intensity": null, "raman_active": true, "kinetic_energy": "S 90%", "motion": "stretches Y–S"}, {"frequency_cm-1": 344, "symmetry": "Ag", "relative_intensity": null, "raman_active": true, "kinetic_energy": "S 88%", "motion": "stretches Y–S"}]}, "ground_state": {"method": "r²SCAN", "program": "dft", "energy_above_hull_meV_per_atom": 0, "magnetic_order": "none"}, "notes_on_the_results": {"notes": ["The second strongest line, at 192 cm⁻¹, is 93% as strong as the strongest, so a small error could make them change places.", "The Born charges, as means over directions and each element's atoms, are 4.05 for La, 3.83 for Y and −2.59 for S. A line's dipole needn't follow from the mean Born charges, since their principal values run from 3.04 to 4.54 for Y and from −3.27 to −1.89 for S."]}, "run_times": {"this_property": ["r²SCAN DFPT Γ-point phonons, permittivity and Born charges with their ground state (20 atoms, 48 k-points, further k-points of its own for the field's response): 2.0 min on 16 vCPUs (AMD EPYC)."]}}